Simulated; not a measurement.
{"material": "amorphous Si₆₃Ge₂₅Zr₁₂ oxide", "nominal_atomic_percent": {"Ge": 8.33, "O": 66.67, "Si": 21.0, "Zr": 4.0}, "how_its_cells_were_made": "The learned potential PET-MAD-S 1.6 cooled 6 melts of about 100 atoms (starting temperature 4100 to 4300 K) at 91 to 95 K/ps, with its pressure corrected to DFT's, to 45% of their starting temperature, and then to 300 K in a few ps. VASP, in r²SCAN+rVV10 without spin, then relaxed each glass's atoms and volume at 0 K. Springs kept the hot anions from pairing. So fast a quench leaves more disorder than a real glass has, and the composition may really crystallise or unmix.", "cell": "Number 5 of 6. One cell's values scatter about the glass's.", "atoms_in_the_cell": {"Ge": 9, "O": 68, "Si": 21, "Zr": 4}, "structure": {"method": "A learned potential's quench, last relaxed in r²SCAN+rVV10 by our DFT code.", "cubic_cell_side_angstrom": 11.975, "positions_angstrom": {"Ge": [[3.19, 5.05, 7.92], [6.1, 3.67, 11.95], [9.86, 0.36, 9.96], [9.9, 6.95, 0.57], [7.6, 10.49, 10.76], [11.7, 0.19, 0.59], [8.63, 3.38, 3.57], [2.77, 1.77, 8.27], [11.42, 4.82, 10.85]], "O": [[1.6, 10.64, 10.41], [10.94, 0.2, 8.58], [11.15, 4.81, 9.14], [4.34, 5.94, 8.85], [4.19, 4.7, 3.81], [3.75, 5.43, 6.31], [8.99, 11.41, 7.13], [3.65, 11.64, 11.73], [2.08, 6.21, 4.4], [8.52, 1.49, 9.85], [8.7, 7.42, 11.39], [3.0, 4.98, 1.47], [1.33, 0.7, 0.16], [2.82, 1.2, 4.66], [11.87, 9.51, 3.28], [6.95, 8.98, 10.26], [3.44, 2.59, 2.5], [4.94, 4.32, 10.84], [4.04, 0.7, 7.76], [9.19, 10.73, 10.13], [7.7, 10.48, 0.54], [9.38, 8.63, 4.15], [11.3, 6.43, 11.63], [5.2, 10.25, 1.38], [11.67, 10.42, 0.48], [9.48, 4.74, 4.22], [7.66, 4.41, 11.78], [6.13, 1.92, 8.87], [9.82, 2.25, 4.26], [11.38, 8.95, 9.95], [6.23, 6.54, 10.62], [9.32, 5.58, 1.46], [6.57, 8.11, 0.79], [0.28, 4.74, 3.23], [7.54, 10.12, 5.4], [1.13, 4.62, 11.21], [3.63, 6.61, 11.26], [1.38, 8.65, 8.72], [6.4, 2.02, 11.52], [2.58, 9.9, 1.49], [11.52, 7.06, 4.06], [11.55, 4.77, 6.52], [5.69, 2.17, 6.31], [5.51, 3.95, 1.6], [11.26, 11.77, 5.89], [1.19, 7.04, 2.0], [10.24, 3.82, 11.67], [8.71, 3.1, 1.85], [2.3, 1.16, 9.81], [2.13, 3.71, 5.26], [10.51, 8.09, 1.75], [6.4, 11.75, 7.26], [3.57, 0.03, 2.43], [1.59, 1.74, 6.99], [1.39, 8.21, 11.56], [7.59, 0.77, 5.22], [5.33, 1.25, 3.87], [11.06, 9.7, 7.43], [1.54, 5.57, 8.15], [7.06, 3.16, 4.23], [11.46, 0.65, 2.23], [10.63, 0.92, 11.41], [9.27, 11.18, 3.68], [3.36, 3.39, 8.41], [11.37, 7.09, 7.83], [6.52, 11.74, 10.26], [7.24, 9.54, 2.92], [0.27, 2.07, 4.74]], "Si": [[10.77, 8.34, 3.41], [5.57, 1.14, 7.57], [6.41, 1.84, 4.9], [10.61, 11.26, 7.25], [3.77, 10.96, 1.23], [8.36, 9.89, 4.02], [9.0, 4.19, 0.68], [6.66, 9.6, 1.43], [3.79, 1.28, 3.36], [1.03, 9.14, 10.26], [7.64, 11.48, 6.27], [2.25, 0.05, 10.98], [1.74, 2.13, 5.42], [3.06, 5.02, 4.92], [11.91, 5.55, 7.88], [6.92, 1.33, 10.14], [11.73, 8.57, 8.38], [7.1, 7.71, 11.27], [4.78, 5.88, 10.39], [0.81, 6.25, 3.4], [4.03, 4.09, 2.3]], "Zr": [[0.8, 9.15, 1.47], [11.25, 3.94, 4.75], [10.76, 0.47, 4.06], [1.99, 6.13, 0.21]]}}, "density": {"method": "The volume that VASP's r²SCAN+rVV10 gave after the learned potential's quench.", "known_error": "It was 4% from the measured density (root mean square) in 45 oxide glasses and dense films.", "caution": "Some of these results are doubtful; see the notes after them.", "g_per_cm3": 2.61, "notes_on_the_results": {"caution": ["In this cell, 11% of the volume lies over 2.2 Å from any atom, where another cell of this glass has 2%. Such holes can put the density, the conductivity and the dielectric constants far under a dense film's."]}}, "thermal_conductivity": {"method": "Calculated by the harmonic theory of Allen and Feldman, in r²SCAN+rVV10 without spin, by our plane-wave PAW DFT code. That relaxed the cell's atoms again at its volume, to 0.003 eV/Å, and found its force constants by perturbation theory, at 500 eV and Γ. They were interpolated to 4×4×4 wavevectors, with the long-ranged forces of the Born charges. A mode's diffusivity sums its couplings to the others by the heat flux, and we gave that sum's delta function a Gaussian's standard deviation of 1.4 meV, which is four spacings of the lower half of the modes. The modes have Bose–Einstein statistics, and the structure is frozen at every temperature. Anharmonicity, the long free paths of sound waves, any electrons' heat and a film's interfaces are left out.", "known_error": "It usually reads low, and it failed its check on films. For about 55 bulk oxide glasses at room temperature, it gave a median 0.8 of the measured value, and 0.65 to 1.1 for eight in ten. About a quarter of those were measured as diffusivities, which we multiplied by our own heat capacities. For 19 oxide and nitride films the median was 0.8 too, but that range was 0.5 to 1.6, and it predicted the changes between one laboratory's films no better than assuming none. In–Zn and In–Ga–Zn oxides read 0.45 to 0.75, and no oxide of Hf or Zr could be checked. Other temperatures are nearly unchecked, and the cold values can be much lower still, as Si₃N₄'s was at 100 K.", "at_300_k_w_per_m_k": 0.635, "along_x_y_and_z_at_300_k_w_per_m_k": [0.671, 0.535, 0.7], "by_temperature_w_per_m_k": {"100 K": 0.381, "150 K": 0.487, "200 K": 0.553, "250 K": 0.6, "300 K": 0.635, "400 K": 0.685, "500 K": 0.716, "600 K": 0.738}}, "dielectric_response": {"method": "Perturbation theory in r²SCAN+rVV10 by our DFT code, on a shifted 2×2×2 mesh, with the ions' part from the harmonic modes at Γ. One soft mode can dominate that part in a cell.", "known_error": "These weren't themselves checked against measurements. In 356 oxide cells both constants were a median 2% above those of a method in VASP, whose static constant erred by about 25% against measured oxides. That one was 1.6 to 1.8 times too high for five of nine films with much La or Zr, and only 0.4 to 0.6 of the four highest measured constants, those of Nb₂O₅, SrTa₂O₆, LaLuO₃ and a bismuth borate.", "electronic_dielectric_constant": 2.27, "static_dielectric_constant": 4.41, "mean_born_charges_e": {"Ge": 3.18, "O": -1.67, "Si": 3.24, "Zr": 4.18}}, "run_times": ["r²SCAN+rVV10 relaxation, perturbation theory with a field and Allen–Feldman sums in our DFT code (102 atoms): 1,427 s on 16 vCPUs (AMD EPYC)."]}